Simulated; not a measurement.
{"formula": "BaCo2Sn2", "space_group": "C2/c", "property": "plasma frequency and Fermi velocity", "method": {"name": "r²SCAN", "program": "The DFT code and BoltzTraP2 26.3.1", "known_error": "In our tests on 28 metals, its plasma frequencies missed the measured ones by 13% in the median and were mostly too high, most of all in the magnets Fe and FeSn, at 1.7 and 2.6 times the measured."}, "notes": ["BoltzTraP2 interpolated the bands from 1180 irreducible k-points. The sums over the Fermi surface are at 300 K, without spin–orbit coupling. The plasma frequency is Drude's, unscreened. All electrons are taken to have one mean free path λ, which isn't calculated. Correlations that make electrons heavier are left out.", "These are the figures of the magnetic order that is given, and can change much with that order.", "The remaining notes are on the crystal's structure and ground state.", "r²SCAN puts the magnetic metals Cr, Fe and Co too low in energy beside many of their compounds, so one that has been made can seem unstable, most of all where that element is among its competing phases.", "r²SCAN can give a metal moments that are too large, or that the real one lacks, and can choose the wrong order."], "caution": "The crystal's structure or ground state is in some doubt; see the notes after the results.", "structure": {"cell": {"a": 11.275, "b": 6.467, "c": 8.604, "beta": 128.91}, "sites": [["Ba", "4e", 0, 0.1293, 0.25], ["Co", "8f", 0.0985, 0.3863, 0.9757], ["Sn", "8f", 0.191, 0.368, 0.7649]], "relaxed_in": "r²SCAN", "starting_structure": "a guess, made by putting other elements into a known structure and scaling its cell"}, "values": {"plasma_frequency_eV": 2.22, "rms_fermi_velocity_1e5_m_per_s": 3.18, "resistivity_times_mean_free_path_1e-16_ohm_m2": 34.0, "lowest_plasma_frequency_eV": 1.37, "highest_plasma_frequency_eV": 2.76, "resistivity_times_mean_free_path_along_best_axis_1e-16_ohm_m2": 22.5, "resistivity_times_mean_free_path_along_worst_axis_1e-16_ohm_m2": 70.5}, "ground_state": {"method": "r²SCAN", "program": "dft", "energy_above_hull_meV_per_atom": 280, "magnetic_order": "antiferromagnetic"}, "notes_on_the_results": {"notes": ["The plasma frequency is 2.76 eV along b, 2.30 at 10° from a and 1.37 at 10° from the normal to the ab plane, with a root mean square of 2.22. On their own k-mesh, these sums have 0.46 states per eV and atom at the Fermi level.", "The resistivity times λ is 22.5 × 10⁻¹⁶ Ω m² along b, 33.7 at 10° from a and 70.5 at 10° from the normal to the ab plane, with a harmonic mean of 34.0.", "The remaining notes are on the crystal's structure and ground state.", "The crystal's relaxation began in space group P2_1/c with 20 atoms in the primitive cell, and ended within 0.03 Å of the higher symmetry of space group C2/c.", "Started from a learned potential's guess instead, DFT relaxes the crystal into another form, with space group C2/c and 23.38 Å³ per atom, which is 8 meV per atom lower, and which the energy above the hull doesn't count."]}, "run_times": {"this_property": ["r²SCAN single point with band energies, 6 runs (10 atoms, 384 k-points, spin-polarised): from 54 s (bands at 148 k-points) to 2.7 min (bands at 590 k-points) on 16 vCPUs, summing to 11 min.", "BoltzTraP2, band interpolation and Boltzmann transport, 3 runs (10 atoms, 10 bands): from 3 s (148 irreducible k-points) to 6 s (1,180 irreducible k-points) on 4 vCPUs (AMD EPYC), summing to 13 s.", "Together these used 3.0 vCPU-hours."]}}